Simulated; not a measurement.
{"formula": "LaCuZn", "space_group": "Pnma", "property": "orbital make-up of the electronic states", "method": {"name": "r²SCAN, with Löwdin's projections of the states", "program": "our DFT code", "known_error": "In our tests on 61 crystals, our DFT code and VASP agreed within 0.05 eV on a centre and 1 point on a share nine times in ten, but another choice of orbitals often changes a share by 10 to 60% of itself, and typically moves a centre by 0.1 eV, or by 0.3 for an early metal's d and 0.7 for a metal's p."}, "notes": ["Our DFT code projects the states on free atoms' orbitals, made orthogonal by Löwdin's method, and our own script averages over energy, so counts and shares are approximate.", "A shell's centre is the mean energy of the middle 80% of its filled states, over all its element's atoms, and its marks are the means around their 10% and 90% points. Its count includes its share of the bonds, so a formally empty shell has one too.", "In our tests against measurement (in arXiv:1505.05245 and arXiv:2007.11150), r²SCAN put the d states of Zn and Cd 1.6 to 3.2 eV too high.", "Energies are from the Fermi level, and states are counted down to −12 eV, or −17 for La 5d and Zn 3d. A shell may have gaps between its marks, so its centre is a mean and needn't be a level. Weight in a distant band can pull a mark far out, and the centre too.", "Densities of states are of both spins, and are converged to about 5%, except beside narrow peaks and in dips. Those at the Fermi level are averaged over about 0.1 eV, so beside a steep edge they take in its tail.", "The rest of the states lies in shells that aren't named, such as most elements' outer s, or in no orbital, as between the atoms. Most metals' empty p shells aren't projected on, so their neighbours' counts and shares take in part of that weight.", "The d shell of La is wide enough to take in part of the neighbours' states, so its weight in the filled states and at the Fermi level can be too high.", "The f shell of La is empty in the free atom, so its count is mixed in from other states, and its weight in the filled states and at the Fermi level depends much on the projection."], "structure": {"cell": {"a": 7.317, "b": 4.568, "c": 7.479}, "sites": [["La", "4c", 0.0209, 0.25, 0.2046], ["Cu", "4c", 0.306, 0.25, 0.9159], ["Zn", "4c", 0.1826, 0.25, 0.5859]], "relaxed_in": "r²SCAN", "starting_structure": "a calculated one from the Alexandria database"}, "values": {"filled_shells": {"La 5d": {"electrons_per_atom": 2.7, "centre_eV": -2.01, "lower_mark_eV": -5.1, "upper_mark_eV": -0.2}, "La 4f": {"electrons_per_atom": 0.2, "centre_eV": -1.4, "lower_mark_eV": -4.2, "upper_mark_eV": -0.2}, "Cu 3d": {"electrons_per_atom": 9.7, "centre_eV": -3.13, "lower_mark_eV": -3.6, "upper_mark_eV": -2.7}, "Zn 3d": {"electrons_per_atom": 9.9, "centre_eV": -7.29, "lower_mark_eV": -7.4, "upper_mark_eV": -7.2}}, "states_at_the_fermi_level_per_eV_per_atom": 0.57, "mean_states_per_eV_per_atom_in_ranges_from_the_fermi_level": {"−1.5 to 0 eV": 0.53, "−0.3 to 0 eV": 0.73, "0 to 0.3 eV": 0.72, "0 to 1.5 eV": 0.73}, "shares_at_the_fermi_level_percent": {"La 5d": 59, "La 4f": 6, "Cu 3d": 5, "Zn 3d": 1, "the rest": 30}, "states_at_the_fermi_level_per_eV_per_atom_of_its_element": {"La 5d": 1.0, "La 4f": 0.1, "Cu 3d": 0.079, "Zn 3d": 0.009}}, "ground_state": {"method": "r²SCAN", "program": "our DFT code", "energy_above_hull_meV_per_atom": 7, "magnetic_order": "none"}, "notes_on_the_results": {"notes": ["Within 1.5 eV of the Fermi level the density of states, per eV and atom and averaged over about 0.1 eV, is highest (0.95) at +1.00 eV. Within 1.5 eV of the Fermi level it is lowest (0.28) at −1.30 eV."]}, "run_times": {"this_property": ["Our DFT code, r²SCAN single point with density of states (12 atoms, 200 k-points, 1,215-point k-mesh for the density of states): 22 s on 16 vCPUs (AMD EPYC)."]}}